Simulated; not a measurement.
{"formula": "CaGeSe2", "space_group": "P4/mmm", "property": "relaxed structure and formation energy", "method": {"name": "r²SCAN", "program": "dft", "known_error": "On compounds other than oxides and halides in our tests, it missed measured formation enthalpies by 0.06 eV per atom and volumes by 1.6% on average. Its competing phases and elements may have used any of our builds. Put on one zero, their energies agreed within 0.13 meV per atom in nine of ten, but about one magnetic run in fifty ended in another state."}, "notes": ["A learned potential took the relaxation's first steps, and DFT finished it. No distortion of lower symmetry was looked for, except any that an order of spins or orbitals brings, so the crystal may be unstable against one.", "The hull is built from a list of measured and predicted phases of these elements, in the same method. Most of those were relaxed by a learned potential and then loosely by DFT, which in a few left the potential's cell as it was.", "A label such as Se1 counts that element's sites, in the structure's order.", "The formation energy is relative to fcc Ca, diamond Ge and trigonal Se."], "caution": "Some of these results are doubtful; see the notes after them.", "structure": {"cell": {"a": 4.097, "c": 5.806}, "sites": [["Ca", "1a", 0, 0, 0], ["Ge", "1d", 0.5, 0.5, 0.5], ["Se", "1b", 0, 0, 0.5], ["Se", "1c", 0.5, 0.5, 0]], "relaxed_in": "r²SCAN", "before_relaxation": {"source": "a calculated one from the Open Quantum Materials Database", "space_group": "P4/mmm", "cell": {"a": 4.12, "c": 5.835}, "sites": [["Ca", "1a", 0, 0, 0], ["Ge", "1d", 0.5, 0.5, 0.5], ["Se", "1b", 0, 0, 0.5], ["Se", "1c", 0.5, 0.5, 0]]}}, "values": {"formation_energy_eV_per_atom": -1.2, "energy_above_hull_meV_per_atom": 81, "cohesive_energy_eV_per_atom": 3.95, "band_gap_eV": 0.58, "gap_is_direct": true, "least_direct_gap_eV": 0.58, "density_g_per_cm3": 4.61, "volume_Å3_per_atom": 24.36, "magnetic_order": "none", "dimensions_of_bonding": 3, "is_polar": false, "nearest_neighbours_Å": {"Ca–Se": 2.9, "Ge–Se": 2.9}, "neighbours": {"Ca": "6 Se at 2.90 Å [CaSe₆ octahedron]", "Ge": "6 Se at 2.90 Å [GeSe₆ octahedron]", "Se1": "4 Ge at 2.90 Å and 2 Ca at 2.90 Å", "Se2": "4 Ca at 2.90 Å and 2 Ge at 2.90 Å"}, "lowest_mixture_of_other_formulas": [{"formula": "CaSe", "space_group": "Fm-3m", "share_of_atoms": 0.5, "formation_energy_eV_per_atom": -2.324, "structure_is_from": "the Materials Project"}, {"formula": "GeSe2", "space_group": "P2_1/c", "share_of_atoms": 0.375, "formation_energy_eV_per_atom": -0.317, "structure_is_from": "the Materials Project"}, {"formula": "Ge", "share_of_atoms": 0.125}], "energy_above_that_mixture_meV_per_atom": 81}, "notes_on_the_results": {"notes": ["With a gap as narrow as this crystal's, r²SCAN can put the wrong valley lowest, as it does in Ge.", "Through its 6 Se, Ca shares edges with 4 Ca and 8 Ge, and corners with 6 Ca (Ca–Se–Ca 180°). Through its 6 Se, Ge shares edges with 8 Ca and 4 Ge, and corners with 6 Ge (Ge–Se–Ge 180°).", "Another structure of this formula, one from Alexandria in space group Pm, lies 42 meV per atom below the crystal. That structure has a formation energy of −1.242 eV per atom and 25.5 Å³ per atom, and is listed with 4 atoms in its primitive cell. On its own mesh of k-points, that structure's gap is 1.2 eV in r²SCAN.", "No moments survive from a start with parallel spins.", "The band gap is direct, at R.", "At its size, the gap in r²SCAN is typically 20 to 40% too narrow, by our tests, and can be under half the real one."]}, "run_times": {"relaxation_and_ground_state": ["The learned potential PET-MAD, first guess at the structure, which DFT may not use (4 atoms): 12 s on 4 vCPUs (AMD EPYC).", "r²SCAN single point (4 atoms, 96 k-points, spin-polarised): 8 s on 4 vCPUs (AMD EPYC).", "r²SCAN relaxation, 2 runs (4 atoms): 6 s (96 k-points, 5 steps) and 9 s (392 k-points, 4 steps) on 4 vCPUs (AMD EPYC).", "r²SCAN single point with band energies, 2 runs (4 atoms, 96 k-points): 6 s (bands at 29 k-points) and 8 s (bands at 79 k-points) on 4 vCPUs (AMD EPYC).", "Together these used 3.3 vCPU-minutes."]}}